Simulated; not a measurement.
{"material": "amorphous In₂O₃", "defect": "Ag in place of In", "method": "These results are calculated by density functional theory, in the hybrid HSE06 unless a key names another functional. The film is modelled by 6 periodic cells, with no surface, which were chosen from 8 for a low energy and a wide gap. First the learned potential PET-MAD-S 1.6 quenched them from the melt at about 60 K/ps, with springs to keep hot anions from pairing. r²SCAN then aged each by keeping whichever of over 100 local disturbances lowered it, and r²SCAN+rVV10 relaxed it to zero stress. Plain r²SCAN then relaxed its atoms once more. Each site is a random In atom of a cell. The film only relaxes about the defect, and isn't melted or annealed with it, so an impurity that was there during growth may be bonded otherwise. Our plane-wave PAW DFT code relaxed each charge at fixed volume and spin, first in r²SCAN (500 eV) from distorted starts and from the neighbouring charges' structures, and then in HSE06 (450 eV) from the best of those, at the k-point (¼, ¼, ¼), with Γ too for the band edges. Spin–orbit coupling and zero-point motion are left out. Charged cells have Kumagai and Oba's correction, and vertical levels that of Gake et al., both in our own code, with the film's dielectric constants from perturbation theory in r²SCAN, at Γ in one to three of its cells.", "known_error": "In our tests, mostly on vacancies, H and main-group guests in oxides and nitrides, a site's thermodynamic level in HSE06 moved by 0.05 eV in VASP at the same structures (root mean square), by 0.2 in a cell four times as large, and by 0.2 with 60% more starts, which moved a mean of six sites by 0.1. Most hardly moved, and a few by 1 eV or more. Those starts moved HSE06's vertical levels by 0.4 eV, and formation energies in both HSE06 and r²SCAN by 0.2, apart from two sites in Si₃N₄. Where we compared them, HSE06's gaps of such cells lay from about 1.5 eV under measured ones (SiO₂ and AlN) to about 1 over (Nb₂O₅), so whether a level near an edge is in a real film's gap isn't settled.", "check_against_measurements": "In HSE06, eleven vertical levels in amorphous oxides were 0.9 eV from measured absorption, photoemission and detrapping energies (root mean square), which misses our bar of 0.6, though an absorption also has the attraction that these leave out. The error in a change was 1.2 eV, against 2.1 for predicting none. HSE06's thermodynamic levels in two silicate glasses failed against redox potentials in melts: under 80% of pairs were in order, and changes were worse than predicting none. A melt compensates each charge and these cells don't, and the errors follow the defect's charge, by about 1 eV for each unit.", "definitions": "A level is the Fermi level at which two relaxed charges are equal in energy, whatever barrier lies between them. A vertical level keeps the atoms of its first charge, and has no attraction between electron and hole. Each method's edges are its own highest filled and lowest empty levels of the same cell with nothing added. They can be tail states, and they and the film's own traps can lie on the miscoordinated atoms that a fast quench leaves. U is the level at which a charge gains an electron less that at which it loses one. It is given only at sites where every carrier is on or beside the defect, and the spin on the Ag changes in both steps with no bond between anions made or broken, so its mean needn't be the difference of the mean levels. A carrier counts as spread if under about half of it lies in a sphere of 15 atoms' volume. So small a cell can't hold a shallow, hydrogen-like state. A state with no unpaired electron is spin-restricted. Each method has its own state of each charge, which is the lowest that it found, except that one with a spread carrier has to be 0.7 eV lower to count, and one with a carrier trapped elsewhere 0.5 eV. Charges that weren't tried can be lower, as the film itself can trap further carriers. A bond is any contact within 0.45 Å of the covalent radii's sum that no third atom bridges at over 80°. Formation energies have the Fermi level at the method's own valence edge, and exchange atoms with fcc Ag and tetragonal In. They leave out what the glass itself gained, where undoing the defect shows a gain. If the Ag held all the change, its formal valence would be the charge plus 3. An atom's spin or share is that in its Voronoi cell.", "charges_tried": ["+1", "0", "−1", "−2"], "site": "3 of 6", "place_angstrom": [5.17, 8.95, 5.55], "bonds_of_the_In_that_was_there_in_r2scan": "O at 2.12, O at 2.12, O at 2.17, O at 2.18, O at 2.19, O at 2.25 Å", "the_host_cells_atoms_by_number_of_bonds_in_r2scan": {"In": {"5": 12, "6": 27, "7": 3}, "O": {"3": 9, "4": 54}}, "structure_before_relaxing_made_from_the_r2scan_host": {"lattice_angstrom": [[11.157, -0.24, 0.018], [-0.244, 11.034, -0.193], [0.017, -0.194, 11.084]], "positions_angstrom": {"In1": [0.47, 8.95, 3.51], "In2": [3.55, 8.64, 10.26], "In3": [1.09, 5.48, 7.4], "In4": [9.21, 4.5, 9.95], "In5": [7.95, 6.46, 6.85], "In6": [1.01, 10.67, 9.83], "In7": [0.74, 6.39, 1.38], "In8": [0.86, 4.03, 4.41], "In9": [8.56, 1.21, 9.35], "In10": [11.67, 1.39, 7.48], "In11": [6.11, 6.5, 10.21], "In12": [6.25, 3.25, 8.93], "In13": [3.61, 3.58, 2.26], "In14": [5.99, 6.28, 3.59], "In15": [4.14, 3.35, 5.49], "In16": [9.55, 10.64, 0.84], "In17": [5.46, 0.88, 3.47], "In18": [9.49, 3.65, 6.98], "In19": [9.84, 6.18, 4.03], "In20": [6.58, 3.97, 1.04], "In21": [2.51, 0.36, 5.22], "In22": [7.52, 0.49, 6.23], "In23": [6.46, 9.7, 0.56], "In24": [8.75, 7.3, 1.02], "In25": [7.95, 8.87, 3.91], "In26": [1.12, 2.9, 10.88], "In27": [4.37, 0.89, 0.36], "In28": [7.74, 9.24, 8.67], "In29": [1.61, 0.7, 2.09], "In30": [5.0, 0.0, 8.32], "In31": [10.63, 7.41, 9.22], "In32": [3.22, 5.49, 10.63], "In33": [4.6, 6.03, 7.37], "In34": [2.7, 6.57, 4.72], "In35": [7.37, 3.56, 4.64], "In36": [2.17, 9.01, 7.15], "In37": [3.51, 8.71, 2.14], "In38": [9.76, 3.06, 2.04], "In39": [10.11, 0.87, 4.12], "In40": [3.2, 2.87, 8.47], "In41": [10.21, 9.56, 6.38], "O42": [4.48, 7.74, 3.77], "O43": [10.48, 7.41, 2.28], "O44": [2.34, 7.29, 11.41], "O45": [11.59, 2.15, 3.17], "O46": [0.45, 10.48, 7.79], "O47": [2.77, 2.06, 6.6], "O48": [2.87, 4.49, 3.97], "O49": [7.67, 5.64, 0.16], "O50": [9.03, -0.25, 7.83], "O51": [0.63, 6.06, 5.23], "O52": [3.76, 10.48, 6.22], "O53": [8.0, 10.67, 10.46], "O54": [8.98, 1.17, 2.35], "O55": [1.64, 1.67, 9.26], "O56": [5.71, 4.85, 5.12], "O57": [0.26, 1.12, 0.41], "O58": [8.79, 10.46, 4.99], "O59": [6.82, 1.4, 8.03], "O60": [1.27, 7.44, 8.21], "O61": [9.19, 7.98, 7.71], "O62": [7.86, 4.43, 8.14], "O63": [9.8, 8.12, 4.79], "O64": [3.57, 1.82, 3.9], "O65": [5.04, 8.04, 0.63], "O66": [2.92, 9.96, 8.8], "O67": [5.2, 10.19, 10.09], "O68": [8.83, 2.22, 5.49], "O69": [5.4, 2.26, 1.7], "O70": [1.91, 7.46, 2.98], "O71": [3.68, 7.68, 6.34], "O72": [5.12, 5.07, 2.12], "O73": [2.73, 2.16, 1.0], "O74": [2.94, 5.16, 6.44], "O75": [2.05, 4.72, 1.01], "O76": [7.92, 3.87, 2.69], "O77": [4.59, 1.72, 9.54], "O78": [6.85, 7.59, 5.31], "O79": [4.83, 3.87, 7.57], "O80": [2.47, 10.46, 0.33], "O81": [7.9, 6.83, 2.96], "O82": [4.1, 6.83, 9.28], "O83": [-0.35, 10.62, 2.59], "O84": [10.3, 5.34, 8.24], "O85": [6.23, 9.78, 7.26], "O86": [6.24, 10.34, 4.36], "O87": [10.07, 2.36, 8.57], "O88": [10.81, 4.73, 2.88], "O89": [7.68, 2.82, 10.48], "O90": [2.0, 4.4, 9.26], "O91": [10.4, 3.61, 0.18], "O92": [8.73, 5.08, 5.48], "O93": [10.6, 9.11, 10.46], "O94": [0.36, 3.59, 6.43], "O95": [6.38, 6.82, 8.09], "O96": [7.57, 8.02, 10.38], "O97": [6.04, 2.02, 5.14], "O98": [8.12, 9.28, 1.8], "O99": [5.14, -0.52, 1.96], "O100": [1.11, 9.32, 5.44], "O101": [5.18, 4.52, 10.42], "O102": [0.42, 0.77, 5.58], "O103": [10.32, 6.18, 10.9], "O104": [2.32, 10.29, 3.16], "Ag105": [5.17, 8.95, 5.55]}}, "gap_in_hse06_ev": 2.2, "gap_in_r2scan_ev": 1.2, "levels": [{"charges": "+1/0", "above_valence_edge_in_hse06_ev": 0.98, "below_conduction_edge_in_hse06_ev": 1.22, "above_valence_edge_in_r2scan_ev": 0.47, "notes_on_hse06": ["Here the spin changes on the atoms beside the Ag, and hardly on the Ag itself."]}, {"charges": "0/−1", "above_valence_edge_in_hse06_ev": 2.19, "below_conduction_edge_in_hse06_ev": 0.01, "above_valence_edge_in_r2scan_ev": 1.63}, {"charges": "−1/−2", "above_valence_edge_in_hse06_ev": 2.78, "below_conduction_edge_in_hse06_ev": -0.58, "above_valence_edge_in_r2scan_ev": 2.17, "notes_on_hse06": ["Here it lies above the conduction edge, so charge −2 is at best metastable."]}], "vertical_levels": [{"from_charge": "+1", "to_charge": "0", "above_valence_edge_in_hse06_ev": 2.26, "below_conduction_edge_in_hse06_ev": -0.06, "notes_on_hse06": ["Here it lies within the conduction band."]}, {"from_charge": "0", "to_charge": "+1", "above_valence_edge_in_hse06_ev": 0.02, "below_conduction_edge_in_hse06_ev": 2.18}, {"from_charge": "−1", "to_charge": "0", "above_valence_edge_in_hse06_ev": 0.89, "below_conduction_edge_in_hse06_ev": 1.31}, {"from_charge": "−2", "to_charge": "−1", "above_valence_edge_in_hse06_ev": 1.56, "below_conduction_edge_in_hse06_ev": 0.64}], "u_by_charge_in_hse06_ev": {"−1": 0.59}, "gained_by_the_glass_itself_in_r2scan_ev": 0.05, "states_in_hse06": [{"charge": "+1", "unpaired_electrons": 1, "carriers": "on or beside the defect", "lowest_of_the_charges_tried_at_fermi_levels": "below 0.98 eV", "formation_energy_in_r2scan_ev": 4.05, "correction_included_in_hse06_ev": 0.1, "bonds_of_the_added_Ag": "O at 1.94, O at 1.99, O at 1.99, O at 2.00 Å", "atoms_with_most_spin": [{"atom": "O42", "spin": 0.67, "from_the_added_atom_angstrom": 2.7, "bonds": "In at 2.12, In at 2.14, In at 2.21 Å"}, {"atom": "O78", "spin": 0.22, "from_the_added_atom_angstrom": 1.9, "bonds": "Ag at 1.94, In at 2.06, In at 2.17 Å"}, {"atom": "O70", "spin": 0.12, "from_the_added_atom_angstrom": 4.4, "bonds": "In at 2.14, In at 2.17, In at 2.18, In at 2.30 Å"}], "other_minima": [{"uncorrected_energy_over_this_in_hse06_ev": 0.16, "unpaired_electrons": 1}], "unpaired_electrons_tried_in_either_method": [1, 3], "starts": {"HSE06": 4, "r²SCAN": 22}, "largest_force_ev_per_angstrom": 0.009, "relaxed_positions_of_atoms_that_moved_over_0.15_angstrom": {"In1": [0.6, 9.05, 3.43], "In5": [8.47, 6.32, 7.17], "In10": [11.32, 1.07, 7.55], "In13": [3.52, 3.67, 2.12], "In15": [4.19, 3.83, 5.48], "In17": [5.4, 1.12, 3.38], "In18": [9.47, 3.48, 7.0], "In21": [2.56, 0.71, 5.14], "In22": [7.68, 0.32, 6.38], "In26": [1.09, 2.92, 10.72], "In28": [7.82, 9.17, 8.78], "In29": [1.7, 0.87, 2.11], "In31": [11.05, 7.42, 9.53], "In32": [3.15, 5.51, 10.36], "In33": [4.83, 6.32, 7.14], "In34": [2.53, 6.69, 4.67], "In37": [3.56, 9.06, 2.13], "In40": [3.13, 2.83, 8.26], "In41": [10.14, 9.2, 6.5], "O42": [4.19, 7.56, 3.52], "O43": [10.41, 7.47, 2.54], "O44": [1.92, 7.21, 10.86], "O46": [0.45, 10.29, 7.81], "O47": [2.92, 2.39, 6.28], "O50": [9.22, -0.22, 7.81], "O52": [3.6, 10.66, 6.28], "O55": [1.58, 1.62, 9.08], "O56": [5.78, 5.27, 5.3], "O58": [8.91, 10.24, 4.95], "O60": [1.3, 7.4, 8.06], "O61": [9.41, 7.98, 8.16], "O63": [9.06, 7.61, 5.47], "O64": [3.3, 1.76, 3.42], "O65": [4.82, 8.13, 0.66], "O68": [8.72, 2.06, 5.5], "O70": [1.95, 7.54, 2.75], "O71": [3.73, 7.98, 6.15], "O73": [2.72, 2.25, 0.76], "O74": [2.99, 5.5, 6.39], "O75": [2.07, 4.79, 0.88], "O77": [4.52, 1.74, 9.38], "O78": [6.14, 8.12, 4.67], "O79": [4.76, 4.08, 7.62], "O80": [2.57, 10.46, 0.49], "O82": [4.24, 6.9, 9.16], "O83": [-0.22, 10.7, 2.56], "O85": [6.38, 9.81, 7.43], "O86": [6.06, 10.82, 4.64], "O90": [1.94, 4.34, 9.11], "O92": [8.8, 4.89, 5.54], "O93": [10.79, 9.15, 10.64], "O95": [6.66, 6.88, 8.01], "O96": [7.44, 8.01, 10.52], "O97": [5.71, 2.56, 4.78], "O99": [5.3, -0.45, 2.09], "O100": [0.76, 8.82, 5.45], "O103": [10.27, 6.2, 11.04], "O104": [2.36, 10.28, 3.38], "Ag105": [4.88, 9.41, 5.38]}}, {"charge": "0", "unpaired_electrons": 0, "carriers": "on or beside the defect", "lowest_of_the_charges_tried_at_fermi_levels": "above 0.98 eV and below 2.19 eV", "formation_energy_in_r2scan_ev": 4.52, "bonds_of_the_added_Ag": "O at 1.94, O at 1.99, O at 2.01, O at 2.02 Å", "other_minima": [{"uncorrected_energy_over_this_in_hse06_ev": 0.68, "unpaired_electrons": 2}], "unpaired_electrons_tried_in_either_method": [0, 2], "starts": {"HSE06": 3, "r²SCAN": 19}, "largest_force_ev_per_angstrom": 0.014, "relaxed_positions_of_atoms_that_moved_over_0.15_angstrom": {"In1": [0.57, 9.03, 3.41], "In5": [8.46, 6.33, 7.15], "In10": [11.31, 1.06, 7.55], "In13": [3.56, 3.66, 2.11], "In14": [5.86, 6.37, 3.6], "In15": [4.2, 3.78, 5.47], "In17": [5.41, 1.05, 3.39], "In18": [9.47, 3.48, 6.99], "In21": [2.58, 0.66, 5.13], "In22": [7.7, 0.31, 6.37], "In26": [1.1, 2.91, 10.72], "In28": [7.85, 9.17, 8.81], "In29": [1.73, 0.83, 2.1], "In31": [11.07, 7.41, 9.53], "In32": [3.13, 5.51, 10.34], "In33": [4.85, 6.3, 7.14], "In34": [2.58, 6.65, 4.57], "In37": [3.57, 8.89, 2.21], "In40": [3.12, 2.82, 8.25], "In41": [10.18, 9.18, 6.5], "O42": [4.19, 7.5, 3.57], "O43": [10.33, 7.47, 2.53], "O44": [1.89, 7.21, 10.81], "O46": [0.48, 10.29, 7.8], "O47": [2.94, 2.34, 6.28], "O50": [9.26, -0.2, 7.82], "O52": [3.65, 10.62, 6.22], "O55": [1.57, 1.62, 9.07], "O56": [5.81, 5.19, 5.32], "O58": [8.97, 10.23, 4.97], "O60": [1.28, 7.41, 8.01], "O61": [9.41, 7.99, 8.17], "O63": [9.14, 7.58, 5.48], "O64": [3.32, 1.73, 3.41], "O65": [4.82, 8.08, 0.64], "O68": [8.73, 2.05, 5.5], "O70": [1.84, 7.54, 2.68], "O71": [3.79, 7.95, 6.21], "O72": [5.21, 4.9, 2.29], "O73": [2.74, 2.26, 0.76], "O74": [3.01, 5.48, 6.35], "O75": [2.08, 4.8, 0.87], "O77": [4.53, 1.72, 9.37], "O78": [6.34, 8.02, 4.99], "O79": [4.76, 4.06, 7.63], "O82": [4.23, 6.89, 9.16], "O85": [6.43, 9.83, 7.46], "O86": [6.17, 10.72, 4.59], "O90": [1.93, 4.33, 9.09], "O92": [8.79, 4.88, 5.53], "O93": [10.78, 9.16, 10.62], "O95": [6.67, 6.85, 8.04], "O96": [7.44, 8.01, 10.54], "O97": [5.73, 2.48, 4.81], "O99": [5.24, -0.53, 2.1], "O100": [0.79, 8.86, 5.43], "O104": [2.34, 10.25, 3.32], "Ag105": [4.97, 9.33, 5.41]}}, {"charge": "−1", "unpaired_electrons": 1, "carriers": "on or beside the defect", "lowest_of_the_charges_tried_at_fermi_levels": "above 2.19 eV", "formation_energy_in_r2scan_ev": 6.15, "correction_included_in_hse06_ev": 0.08, "bonds_of_the_added_Ag": "O at 2.11, O at 2.16, O at 2.17, O at 2.18, O at 2.52 Å", "atoms_with_most_spin": [{"atom": "Ag105", "spin": 0.49}, {"atom": "O71", "spin": 0.15, "from_the_added_atom_angstrom": 2.1, "bonds": "Ag at 2.11, In at 2.12, In at 2.15, In at 2.23 Å"}, {"atom": "O52", "spin": 0.12, "from_the_added_atom_angstrom": 2.2, "bonds": "In at 2.10, Ag at 2.18, In at 2.23, In at 2.29 Å"}, {"atom": "O86", "spin": 0.11, "from_the_added_atom_angstrom": 2.2, "bonds": "In at 2.17, Ag at 2.17, In at 2.19, In at 2.38 Å"}], "other_minima": [{"uncorrected_energy_over_this_in_hse06_ev": 0.15, "unpaired_electrons": 1}], "unpaired_electrons_tried_in_either_method": [1], "starts": {"HSE06": 2, "r²SCAN": 17}, "largest_force_ev_per_angstrom": 0.029, "relaxed_positions_of_atoms_that_moved_over_0.15_angstrom": {"In1": [0.6, 9.0, 3.39], "In5": [7.95, 6.8, 6.55], "In10": [11.28, 1.16, 7.53], "In11": [6.16, 6.44, 10.07], "In15": [4.21, 3.68, 5.46], "In21": [2.58, 0.61, 5.16], "In22": [7.68, 0.38, 6.33], "In28": [7.94, 9.3, 8.8], "In29": [1.74, 0.79, 2.11], "In31": [10.79, 7.34, 9.3], "In32": [3.17, 5.46, 10.43], "In33": [4.67, 6.21, 7.22], "In37": [3.61, 8.85, 2.22], "In40": [3.12, 2.77, 8.26], "In41": [10.23, 9.31, 6.39], "O42": [4.33, 7.56, 3.64], "O43": [10.43, 7.45, 2.41], "O44": [2.03, 7.16, 10.97], "O46": [0.47, 10.32, 7.77], "O47": [2.86, 2.33, 6.28], "O50": [9.27, -0.11, 7.82], "O52": [3.61, 10.64, 6.3], "O55": [1.54, 1.6, 9.08], "O56": [5.81, 5.09, 5.27], "O58": [8.95, 10.34, 4.98], "O61": [9.25, 8.0, 7.88], "O62": [7.88, 4.3, 8.3], "O63": [9.31, 7.78, 5.18], "O64": [3.36, 1.7, 3.47], "O65": [4.89, 8.08, 0.64], "O70": [1.92, 7.5, 2.75], "O71": [3.65, 7.82, 6.24], "O72": [5.18, 4.92, 2.26], "O73": [2.73, 2.21, 0.79], "O74": [2.96, 5.33, 6.36], "O77": [4.51, 1.69, 9.39], "O78": [6.61, 7.78, 5.16], "O79": [4.75, 3.99, 7.62], "O85": [6.47, 9.83, 7.43], "O86": [6.33, 10.63, 4.45], "O89": [7.55, 2.77, 10.55], "O90": [1.98, 4.3, 9.14], "O95": [6.52, 6.73, 7.98], "O97": [5.77, 2.36, 4.88], "O100": [0.86, 8.93, 5.41], "Ag105": [5.01, 9.21, 5.43]}}, {"charge": "−2", "unpaired_electrons": 0, "carriers": "on or beside the defect", "formation_energy_in_r2scan_ev": 8.32, "correction_included_in_hse06_ev": 0.42, "bonds_of_the_added_Ag": "O at 2.28, O at 2.31, O at 2.40, O at 2.41, O at 2.48 Å", "other_minima": [{"uncorrected_energy_over_this_in_hse06_ev": 0.11, "unpaired_electrons": 0}, {"uncorrected_energy_over_this_in_hse06_ev": 0.6, "unpaired_electrons": 2, "carriers": "some away from the defect"}], "unpaired_electrons_tried_in_either_method": [0, 2], "starts": {"HSE06": 3, "r²SCAN": 17}, "largest_force_ev_per_angstrom": 0.01, "relaxed_positions_of_atoms_that_moved_over_0.15_angstrom": {"In1": [0.58, 9.02, 3.4], "In5": [7.94, 6.78, 6.52], "In10": [11.26, 1.14, 7.53], "In11": [6.17, 6.43, 10.05], "In15": [4.22, 3.74, 5.46], "In17": [5.5, 1.03, 3.36], "In21": [2.6, 0.66, 5.16], "In22": [7.67, 0.37, 6.31], "In26": [1.11, 2.88, 10.72], "In28": [7.87, 9.29, 8.77], "In29": [1.75, 0.8, 2.11], "In31": [10.77, 7.34, 9.31], "In32": [3.17, 5.44, 10.41], "In33": [4.65, 6.31, 7.19], "In34": [2.63, 6.7, 4.64], "In37": [3.62, 8.89, 2.25], "In40": [3.11, 2.76, 8.22], "In41": [10.22, 9.27, 6.41], "O42": [4.33, 7.54, 3.61], "O44": [2.02, 7.13, 10.95], "O46": [0.42, 10.32, 7.79], "O47": [2.81, 2.44, 6.21], "O50": [9.23, -0.12, 7.83], "O52": [3.45, 10.78, 6.46], "O55": [1.54, 1.6, 9.07], "O56": [5.84, 5.1, 5.28], "O58": [9.0, 10.32, 5.0], "O60": [1.24, 7.44, 8.06], "O61": [9.22, 7.98, 7.88], "O62": [7.87, 4.31, 8.3], "O63": [9.35, 7.76, 5.17], "O64": [3.37, 1.72, 3.43], "O65": [4.88, 8.09, 0.65], "O70": [1.92, 7.53, 2.75], "O71": [3.57, 7.84, 6.22], "O72": [5.21, 4.9, 2.29], "O73": [2.74, 2.21, 0.78], "O74": [2.96, 5.34, 6.37], "O77": [4.5, 1.69, 9.38], "O78": [6.67, 7.74, 5.15], "O79": [4.74, 4.01, 7.63], "O85": [6.43, 9.84, 7.38], "O86": [6.51, 10.77, 4.29], "O90": [1.98, 4.29, 9.13], "O95": [6.51, 6.75, 7.97], "O97": [5.76, 2.39, 4.87], "O100": [0.85, 8.95, 5.41], "O104": [2.34, 10.27, 3.32], "Ag105": [4.92, 9.38, 5.16]}}]}